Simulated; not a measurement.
{"formula": "Ti11Rh9Pt4", "space_group": "Cmmm", "property": "Bader charges", "method": {"name": "r²SCAN, with Bader's analysis of the density", "program": "our DFT code", "known_error": "In our tests on over 100 crystals, our DFT code's and VASP's mean charges of an element differed by 0.01 e in the median, and by about 0.3 e at most, in perchlorates, where our DFT code's match a calculation with all the electrons."}, "notes": ["Sites are numbered by element in the order of the structure's list, and are given only where an element's atoms differ by 0.05 e or more.", "A Bader charge is not an oxidation state: in a salt it's usually smaller, and in an alloy it also counts how the atoms share the space.", "Our own script averages the atoms' charges, and gives any maximum of the density on a bond between two like atoms of a non-metal or metalloid to those atoms.", "Electrons between the atoms, as in an electride, count as an atom's unless the density has a maximum there.", "The values leave out spin–orbit coupling.", "The remaining notes are on the crystal's structure and ground state.", "r²SCAN can give a metal moments that are too large, or that the real one lacks, and can choose the wrong order."], "caution": "The crystal's structure or ground state is in some doubt; see the notes after the results.", "values": {"mean_charges_e": {"Ti": 1.44, "Rh": -1.26, "Pt": -1.13}, "charges_of_unlike_sites_e": {"Ti1": 1.28, "Ti2": 1.47, "Ti3": 1.49, "Ti4": 1.54, "Ti5": 1.39, "Rh1": -0.54, "Rh2": -1.36, "Rh3": -1.33}, "mean_basin_volumes_Å3": {"Ti": 9.5, "Rh": 19.3, "Pt": 20.1}}, "structure": {"cell": {"a": 13.369, "b": 18.21, "c": 2.951}, "sites": [["Ti", "2a", 0, 0, 0], ["Ti", "4g", 0.1986, 0, 0], ["Ti", "4i", 0, 0.1918, 0], ["Ti", "4i", 0, 0.3779, 0], ["Ti", "8p", 0.2378, 0.1793, 0], ["Rh", "2c", 0.5, 0, 0.5], ["Rh", "8q", 0.1089, 0.1041, 0.5], ["Rh", "8q", 0.1084, 0.2755, 0.5], ["Pt", "8q", 0.1707, 0.4231, 0.5]], "relaxed_in": "r²SCAN", "starting_structure": "a calculated one from the Alexandria database"}, "ground_state": {"method": "r²SCAN", "program": "our DFT code", "energy_above_hull_meV_per_atom": 54, "magnetic_order": "ferrimagnetic", "kind_of_order_is_decided_in_this_method": false}, "notes_on_the_results": {"notes": ["The remaining notes are on the crystal's structure and ground state.", "The magnetic order is undecided, since the lowest states are too close to rank with confidence."]}, "run_times": {"this_property": ["Our DFT code, r²SCAN single point with Bader charges (24 atoms, 264 k-points, spin-polarised): 2.5 min on 16 vCPUs (Intel Xeon)."]}}